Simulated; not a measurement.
{"formula": "ZnS", "space_group": "P6_3mc", "property": "a calculation that gave no result", "of": {"calculation": "a search for hops corrected by DFT", "settings": {"ion": "Zn", "by": "interstitial", "directions": 1}}, "method": {"name": "a search for hops corrected by DFT, for the crystal as relaxed in r²SCAN", "program": "UPET 0.3.1, and the DFT code"}, "notes": ["The remaining notes are on the crystal's structure and ground state.", "The gap in r²SCAN is typically 20 to 30% too narrow, by our tests."], "structure": {"cell": {"a": 3.81, "c": 24.913}, "sites": [["Zn", "2a", 0, 0, 0], ["Zn", "2b", "1/3", "2/3", 0.1249], ["Zn", "2b", "1/3", "2/3", 0.3751], ["Zn", "2b", "1/3", "2/3", 0.75], ["S", "2a", 0, 0, 0.0937], ["S", "2b", "1/3", "2/3", 0.2186], ["S", "2b", "1/3", "2/3", 0.4688], ["S", "2b", "1/3", "2/3", 0.8438]], "relaxed_in": "r²SCAN", "starting_structure": "a measured one from the Crystallography Open Database"}, "ground_state": {"method": "r²SCAN", "program": "dft", "energy_above_hull_meV_per_atom": 0, "magnetic_order": "none"}, "notes_on_the_results": {"notes": ["No barrier is given for interstitial Zn, since DFT didn't settle the saddle in 10 steps from the learned potential's structure. The search ran in the learned potential PET-MAD, in a supercell of 64 atoms that repeats every 7.6 Å, with the crystal's lattice held. The interstitial is made by adding Zn²⁺, against a uniform background charge. As the potential relaxes it in this supercell, without DFT, the interstitial can rest in several forms. Form A is at (0.00, 0.00, 0.30), with 3 S at 2.51 Å and 6 Zn at 2.60 to 2.98 Å. Form B, which is 0.19 eV higher, is at (0.00, 0.00, 0.19), with 4 S at 2.36 Å and 6 Zn at 2.82 to 2.86 Å. Form C, which is 0.22 eV higher, is at (0.67, 0.33, 0.44), with 4 S at 2.36 Å and 6 Zn at 2.83 to 2.86 Å. Form D, which is 0.22 eV higher, is at (0.67, 0.33, 0.06), with 4 S at 2.36 Å and 6 Zn at 2.82 to 2.86 Å. In r²SCAN, form C is the lowest, and form B is 0.01 eV higher, form D is 0.01 eV higher and form A is 0.46 eV higher. Energies are counted from the interstitial's lowest form, and the potential's values, in the same supercell, are in brackets. Those values, all of the potential's other figures below and the lengths of the hops come from structures that the potential relaxed and DFT didn't. The potential's figures are counted from its own lowest form, which it puts 0.22 eV below the one that is lowest in r²SCAN. The interstitial's hop calculated in r²SCAN is one from form B to form B, of 3.81 Å along a, with its saddle at 0.95 eV (0.76). DFT's steps broke off before they had settled the saddle at 0.95 eV, so that energy is only the last step's, and is no result. The potential's own energies, on structures that it relaxed and DFT didn't, give 0.76 eV in this supercell. Taken as they stand, DFT's give a path in the ab plane at 0.95 eV. That figure comes from a run that broke down, so it is no result. The potential's own figures are also in doubt, since the interstitial's forms shift against each other by 0.63 eV between supercells of 64 and 256 atoms. Within one search, any second potential only recalculates the energies, with no atom moved, and its figures aren't given here."]}, "run_times": {"this_calculation": ["The learned potential PET-MAD, relaxations and nudged elastic bands for an interstitial's hops, then single points of the smaller cell in PET-OMat (65 atoms, at least 23 paths, minima and saddles relaxed again with 257 atoms): 35 min on 16 vCPUs (AMD EPYC).", "The learned potential PET-MAD, finite-difference Hessian to precondition DFT's steps, 5 runs (65 atoms): 39 to 67 s each on 4 vCPUs, summing to 4.7 min.", "r²SCAN single point, 23 runs (65 atoms, 1 k-point, charged cell): 17 to 28 s each on 4 vCPUs (AMD EPYC), summing to 8.7 min.", "Together these used 10 vCPU-hours."]}}